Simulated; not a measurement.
{"series": "Capture at the (0/-1) level of B_C in 4H-SiC, alone and with a neighbouring defect", "what_changes": "the neighbour", "about": "These values are gathered from the members' own records, and the series may have further members that aren't given here. A pair of members is compared in the methods that have both. The methods disagree on it if two put it in opposite orders, each by more than any stated margin, and it's otherwise too close to tell if one is within that margin. Signs are counted likewise. A percentage is null where the mean size is within the margin. Agreement between methods doesn't show that they're right.", "quantities": [{"quantity": "the level above the valence band, in eV", "methods_and_checks": ["DFT, in supercells of 120 to 224 sites, with the screened hybrid HSE06, r²SCAN with 1/ε∞ of exact exchange (DD-r²SCAN), the middle-range hybrid HISS and plain r²SCAN. Each has its own band edges and its own curves, along the line between the two charges' minima. A small v is a vacancy. HSE06's levels passed their lab check, missing 55 measured ones, mostly in Si, Ge and GaN, by 0.13 eV on average (10% of the gap), while HISS's and r²SCAN's failed it. HSE06's differences within a host missed by 0.14 eV, nearly their own mean size, its only three in oxides were about 0.4 eV too shallow, and no gate oxide or silicon nitride was checked."], "members": [{"member": "B_C", "note": "It lies on the quasi-cubic site of C.", "HSE06": 0.6, "DD-r²SCAN": 0.75, "HISS": 0.82, "r²SCAN": 0.35}, {"member": "B_C–v_C", "note": "It lies on the quasi-cubic site of C and the quasi-cubic site of C. Its own record has further notes.", "HSE06": 1.98, "DD-r²SCAN": 2.22, "HISS": 2.34, "r²SCAN": 1.69}, {"member": "B_C–Be_Si", "note": "It lies on the hexagonal site of Si and the quasi-cubic site of C. 0 is never the stable charge.", "HSE06": 0.34, "HISS": 0.4}, {"member": "B_C–B_C", "note": "It lies on the quasi-cubic site of C and the quasi-cubic site of C.", "HSE06": 1.09, "DD-r²SCAN": 1.15}, {"member": "B_C–B_Si", "note": "It lies on the hexagonal site of Si and the quasi-cubic site of C.", "HSE06": 1.42, "DD-r²SCAN": 1.49, "HISS": 1.78, "r²SCAN": 0.98}, {"member": "B_C–C_i", "note": "It lies on the quasi-cubic site of C. 0 is never the stable charge if another defect of the same atoms counts at +1.", "DD-r²SCAN": 2.47, "HISS": 2.65, "r²SCAN": 1.91}, {"member": "B_C–Mg_Si", "note": "It lies on the hexagonal site of Si and the quasi-cubic site of C. 0 is never the stable charge.", "HSE06": 0.65, "HISS": 0.87, "r²SCAN": 0.41}, {"member": "Al_Si–B_C", "note": "It lies on the hexagonal site of Si and the quasi-cubic site of C.", "DD-r²SCAN": 0.97, "HISS": 1.15, "r²SCAN": 0.57}, {"member": "B_C–Si_C", "note": "It lies on the quasi-cubic site of C and the quasi-cubic site of C.", "HSE06": 1.36, "DD-r²SCAN": 1.5, "HISS": 1.59, "r²SCAN": 1.04}, {"member": "B_C–S_C", "note": "It lies on the hexagonal site of C and the quasi-cubic site of C. It's outside the gap in r²SCAN.", "HSE06": 3.06, "DD-r²SCAN": 3.24, "HISS": 3.47, "r²SCAN": 2.65}, {"member": "B_C–Cl_C", "note": "It lies on the hexagonal site of C and the quasi-cubic site of C. Its own record has further notes.", "HSE06": 2.87, "DD-r²SCAN": 2.94, "HISS": 3.26}, {"member": "B_C–Sc_Si", "note": "It lies on the hexagonal site of C and the quasi-cubic site of Si.", "HSE06": 1.34, "DD-r²SCAN": 1.35, "HISS": 1.53, "r²SCAN": 0.91}, {"member": "B_C–V_Si", "note": "It lies on the quasi-cubic site of C and the quasi-cubic site of Si.", "DD-r²SCAN": 2.18, "HISS": 2.07, "r²SCAN": 1.9}, {"member": "B_C–Ga_Si", "note": "It lies on the hexagonal site of Si and the quasi-cubic site of C.", "HSE06": 1.03, "DD-r²SCAN": 1.07, "HISS": 1.27, "r²SCAN": 0.65}, {"member": "B_C–Ge_Si", "note": "It lies on the hexagonal site of Si and the quasi-cubic site of C.", "DD-r²SCAN": 0.76, "HISS": 0.82}]}, {"quantity": "the mean of the two charges' relaxation energies, in eV", "methods_and_checks": ["DFT, in supercells of 120 to 224 sites, with the screened hybrid HSE06, r²SCAN with 1/ε∞ of exact exchange (DD-r²SCAN), the middle-range hybrid HISS and plain r²SCAN. Each has its own band edges and its own curves, along the line between the two charges' minima. A small v is a vacancy. These missed their lab check: 20 in HSE06, mostly in GaN, were too large by 0.17 eV on average (53% of their mean), as an offset and not a factor, though changes within a host were good to 28%."], "members": [{"member": "B_C", "note": "It lies on the quasi-cubic site of C. r²SCAN's rests on an extended curve.", "HSE06": 0.38, "HISS": 0.49, "r²SCAN": 0.29}, {"member": "B_C–v_C", "note": "It lies on the quasi-cubic site of C and the quasi-cubic site of C. Its own record has further notes.", "HISS": 0.78, "r²SCAN": 0.65}, {"member": "B_C–Be_Si", "note": "It lies on the hexagonal site of Si and the quasi-cubic site of C. 0 is never the stable charge. r²SCAN's rests on an extended curve.", "HISS": 0.32}, {"member": "B_C–B_C", "note": "It lies on the quasi-cubic site of C and the quasi-cubic site of C.", "HSE06": 0.56, "HISS": 0.66}, {"member": "B_C–B_Si", "note": "It lies on the hexagonal site of Si and the quasi-cubic site of C.", "HSE06": 0.73, "DD-r²SCAN": 0.74, "HISS": 0.86, "r²SCAN": 0.62}, {"member": "B_C–C_i", "note": "It lies on the quasi-cubic site of C. 0 is never the stable charge if another defect of the same atoms counts at +1.", "HSE06": 0.82, "DD-r²SCAN": 0.87, "r²SCAN": 0.75}, {"member": "B_C–Mg_Si", "note": "It lies on the hexagonal site of Si and the quasi-cubic site of C. 0 is never the stable charge.", "HSE06": 0.32, "DD-r²SCAN": 0.35}, {"member": "Al_Si–B_C", "note": "It lies on the hexagonal site of Si and the quasi-cubic site of C.", "HSE06": 0.49}, {"member": "B_C–Si_C", "note": "It lies on the quasi-cubic site of C and the quasi-cubic site of C.", "HSE06": 0.42, "DD-r²SCAN": 0.43}, {"member": "B_C–S_C", "note": "It lies on the hexagonal site of C and the quasi-cubic site of C.", "HISS": 0.58, "r²SCAN": 0.41}, {"member": "B_C–Cl_C", "note": "It lies on the hexagonal site of C and the quasi-cubic site of C. Its own record has further notes.", "HSE06": 0.63, "HISS": 0.75}, {"member": "B_C–Sc_Si", "note": "It lies on the hexagonal site of C and the quasi-cubic site of Si.", "HISS": 0.56}, {"member": "B_C–V_Si", "note": "It lies on the quasi-cubic site of C and the quasi-cubic site of Si.", "HSE06": 0.32, "DD-r²SCAN": 0.33, "r²SCAN": 0.29}, {"member": "B_C–Ga_Si", "note": "It lies on the hexagonal site of Si and the quasi-cubic site of C.", "r²SCAN": 0.35}, {"member": "B_C–Ge_Si", "note": "It lies on the hexagonal site of Si and the quasi-cubic site of C. r²SCAN's rests on an extended curve.", "DD-r²SCAN": 0.38, "r²SCAN": 0.26}]}, {"quantity": "the classical barrier to capturing an electron, in eV, where the level is in the gap and the curves give one under 2.5", "methods_and_checks": ["DFT, in supercells of 120 to 224 sites, with the screened hybrid HSE06, r²SCAN with 1/ε∞ of exact exchange (DD-r²SCAN), the middle-range hybrid HISS and plain r²SCAN. Each has its own band edges and its own curves, along the line between the two charges' minima. A small v is a vacancy. These missed their lab check: half of 16 in HSE06 were 0.12 to 2.3 eV where the measured activation energy is under 0.09, so a high one doesn't show that the real capture is slow."], "members": [{"member": "B_C", "note": "It lies on the quasi-cubic site of C."}, {"member": "B_C–v_C", "note": "It lies on the quasi-cubic site of C and the quasi-cubic site of C. Its own record has further notes.", "r²SCAN": 0.03}, {"member": "B_C–Be_Si", "note": "It lies on the hexagonal site of Si and the quasi-cubic site of C. 0 is never the stable charge. HSE06's is over 2.5."}, {"member": "B_C–B_C", "note": "It lies on the quasi-cubic site of C and the quasi-cubic site of C. HSE06's, DD-r²SCAN's and r²SCAN's rest on an extended curve."}, {"member": "B_C–B_Si", "note": "It lies on the hexagonal site of Si and the quasi-cubic site of C."}, {"member": "B_C–C_i", "note": "It lies on the quasi-cubic site of C. 0 is never the stable charge if another defect of the same atoms counts at +1.", "HSE06": 0.0, "DD-r²SCAN": 0.0, "HISS": 0.0, "r²SCAN": 0.01}, {"member": "B_C–Mg_Si", "note": "It lies on the hexagonal site of Si and the quasi-cubic site of C. 0 is never the stable charge. HSE06's is over 2.5."}, {"member": "Al_Si–B_C", "note": "It lies on the hexagonal site of Si and the quasi-cubic site of C."}, {"member": "B_C–Si_C", "note": "It lies on the quasi-cubic site of C and the quasi-cubic site of C."}, {"member": "B_C–S_C", "note": "It lies on the hexagonal site of C and the quasi-cubic site of C.", "HSE06": 0.08, "DD-r²SCAN": 0.02, "HISS": 0.05}, {"member": "B_C–Cl_C", "note": "It lies on the hexagonal site of C and the quasi-cubic site of C. Its own record has further notes.", "HSE06": 0.05, "DD-r²SCAN": 0.0, "HISS": 0.03, "r²SCAN": 0.07}, {"member": "B_C–Sc_Si", "note": "It lies on the hexagonal site of C and the quasi-cubic site of Si. HSE06's rests on an extended curve."}, {"member": "B_C–V_Si", "note": "It lies on the quasi-cubic site of C and the quasi-cubic site of Si. HSE06's and HISS's rest on an extended curve."}, {"member": "B_C–Ga_Si", "note": "It lies on the hexagonal site of Si and the quasi-cubic site of C."}, {"member": "B_C–Ge_Si", "note": "It lies on the hexagonal site of Si and the quasi-cubic site of C."}]}, {"quantity": "the classical barrier to capturing a hole, in eV, where the level is in the gap and the curves give one under 2.5", "methods_and_checks": ["DFT, in supercells of 120 to 224 sites, with the screened hybrid HSE06, r²SCAN with 1/ε∞ of exact exchange (DD-r²SCAN), the middle-range hybrid HISS and plain r²SCAN. Each has its own band edges and its own curves, along the line between the two charges' minima. A small v is a vacancy. These missed their lab check: half of 16 in HSE06 were 0.12 to 2.3 eV where the measured activation energy is under 0.09, so a high one doesn't show that the real capture is slow."], "members": [{"member": "B_C", "note": "It lies on the quasi-cubic site of C. HSE06's, DD-r²SCAN's, HISS's and r²SCAN's rest on an extended curve.", "HSE06": 0.08, "r²SCAN": 0.01}, {"member": "B_C–v_C", "note": "It lies on the quasi-cubic site of C and the quasi-cubic site of C. Its own record has further notes. HSE06's, DD-r²SCAN's, HISS's and r²SCAN's rest on an extended curve."}, {"member": "B_C–Be_Si", "note": "It lies on the hexagonal site of Si and the quasi-cubic site of C. 0 is never the stable charge. HSE06's, DD-r²SCAN's, HISS's and r²SCAN's rest on an extended curve.", "HSE06": 0.04, "HISS": 0.04, "r²SCAN": 0.01}, {"member": "B_C–B_C", "note": "It lies on the quasi-cubic site of C and the quasi-cubic site of C."}, {"member": "B_C–B_Si", "note": "It lies on the hexagonal site of Si and the quasi-cubic site of C. HSE06's, DD-r²SCAN's, HISS's and r²SCAN's rest on an extended curve."}, {"member": "B_C–C_i", "note": "It lies on the quasi-cubic site of C. 0 is never the stable charge if another defect of the same atoms counts at +1. HSE06's is not found, as too few points count."}, {"member": "B_C–Mg_Si", "note": "It lies on the hexagonal site of Si and the quasi-cubic site of C. 0 is never the stable charge. HSE06's, HISS's and r²SCAN's rest on an extended curve."}, {"member": "Al_Si–B_C", "note": "It lies on the hexagonal site of Si and the quasi-cubic site of C.", "r²SCAN": 0.08}, {"member": "B_C–Si_C", "note": "It lies on the quasi-cubic site of C and the quasi-cubic site of C. HSE06's, DD-r²SCAN's, HISS's and r²SCAN's rest on an extended curve."}, {"member": "B_C–S_C", "note": "It lies on the hexagonal site of C and the quasi-cubic site of C. HSE06's is over 2.5."}, {"member": "B_C–Cl_C", "note": "It lies on the hexagonal site of C and the quasi-cubic site of C. Its own record has further notes. HSE06's is over 0.6."}, {"member": "B_C–Sc_Si", "note": "It lies on the hexagonal site of C and the quasi-cubic site of Si."}, {"member": "B_C–V_Si", "note": "It lies on the quasi-cubic site of C and the quasi-cubic site of Si."}, {"member": "B_C–Ga_Si", "note": "It lies on the hexagonal site of Si and the quasi-cubic site of C."}, {"member": "B_C–Ge_Si", "note": "It lies on the hexagonal site of Si and the quasi-cubic site of C. HSE06's, DD-r²SCAN's, HISS's and r²SCAN's rest on an extended curve.", "HSE06": 0.09, "r²SCAN": 0.03}]}]}